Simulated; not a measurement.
{"fragment": "Al(N(CH3)2)(CH3)", "formula": "AlC3H9N", "face": "W(110)", "about": "Part of a network of reactions for the thermal atomic layer deposition of W on itself. The slab was cut from the crystal at rev-vdW-DF2's lattice (a = 3.172 Å), and is 6.7 Å thick, with its lowest 50% of atoms held. In rev-vdW-DF2's tests of this slab with Cl, CO and an adatom, a finer k-mesh than the energies' moved an energy of adsorption by up to 0.04 eV (2.1%), a wider cell (where the site was the same) by 0.010 eV (0.5%), and more held layers by 0.02 eV (0.8%), where the percentages are of those energies' mean size.", "method": "Plane-wave PAW DFT. rev-vdW-DF2 made the structures and vibrations, from starts that learned potentials proposed, and r²SCAN+rVV10, optB88-vdW and RPBE are single points on those structures. optB88-vdW is close kin to rev-vdW-DF2, so their agreement shows little, and RPBE has no dispersion, so it binds large fragments too weakly. A star marks what is adsorbed. Each fragment is alone in its cell on a clean face, where a film that grows is crowded and rough. Energies are electronic, with no zero-point energy unless they say so. The slab is W64, with its lowest 32 atoms held, in a cell of 1.14 nm² by 25 Å, with a dipole correction. Its k-mesh is 3×3 for structures and 3×3 for energies, which are extrapolated from a Gaussian smearing of 0.2 eV. Each energy had a search for lower electronic states. rev-vdW-DF2's also tested for a magnet, and the other methods have spin only where it found one. Free molecules and solids were relaxed in rev-vdW-DF2 too, in cells and meshes of their own, and each method has one cutoff for them and the slab. Atoms count as bonded within 1.22 times the sum of their covalent radii plus 0.1 Å, and hollows of different stacking aren't told apart. Wavenumbers are with the slab held still, so by the reduced mass the stretch of a bond to one of its atoms is too low, by up to about half where that atom is much the lighter.", "search": "The learned potential PET-MAD relaxed 112 starts, which were made by docking it at random sites. It then tried 96 changes to the lowest. Another learned potential relaxed 144 more starts. DFT relaxed 4 of the proposed structures.", "known_errors": ["Against 9 binding energies of H, O and small molecules on Ru, Rh and Ir, derived from measurements, the mean absolute error was 0.33 eV (29% of the mean size) in rev-vdW-DF2, 0.49 (43%) in r²SCAN+rVV10, 0.33 (29%) in optB88-vdW and 0.29 (25%) in RPBE. In rev-vdW-DF2, all of them were too strong. RPBE's error is mostly that of NH₃ and two alkanes, which it binds too weakly or not at all. In rev-vdW-DF2, 7 differences between them of over 0.2 eV (0.61 on average) were 25% off, and 100% had the right sign. So rev-vdW-DF2 missed our pass mark (0.2 eV and 25%, with differences under 50% off and 85% right in sign). Trends between faces are barely tested. No measured case had a halogen, a precursor or a large ligand, or was on Mo or a compound.", "In all 26 whole reactions that were checked against tabulated enthalpies (of metal halides, carbonyls and RuO₄), all four methods put the way from the gaseous precursor to the film too far uphill, by a mean 1.6 to 1.9 eV a molecule (47% to 57% of the mean size). Their spread doesn't show this error, and how it's shared among the steps is unknown.", "A random 75 early fragments were searched again, about three times as hard and from another seed. In rev-vdW-DF2 that found a state over 0.1 eV lower (3% of a mean formation energy) in 6 of them, by at most 0.8 eV. The larger ones among them had had about 50 to 65 starts on PET-MAD, where later ones have 112."], "first_starts_that_became_something_else_on_PET-MAD": {"Al(N(CH3)2)* + CH3*": 10, "Al* + N(CH3)2* + CH3*": 1}, "formation_energy_eV": {"reaction": "Al(solid) + 3 CH4(g) + NH3(g) → Al(N(CH3)2)(CH3)* + 3 H2(g)", "rev-vdW-DF2": -0.08, "r²SCAN+rVV10": -0.04, "optB88-vdW": -0.25, "RPBE": 1.46, "range": "1.71 eV, 374% of their mean size (0.21 eV without RPBE)", "signs": "differ, but only by RPBE's"}, "in_rev-vdW-DF2": {"bonded": "Al to 4 W; N to 1 W", "bonds_to_the_slab_Å": {"Al1–W(s)": [2.65, 2.79, 3.01, 3.3], "N10–W(s)": [2.23]}, "own_bonds_Å": {"Al1–C2": 1.97, "Al1–N10": 1.95, "C6–N10": 1.48, "N10–C11": 1.48}, "bader_charge_e": 0.24, "bader_charges_e": {"Al1": 1.68, "C2": -0.7, "C6": 0.28, "N10": -1.33, "C11": 0.28}, "work_function_eV": {"clean": 5.02, "with_it": 4.39}, "d_band_centre_of_the_bonded_atoms_when_clean_eV": 0.0, "largest_move_of_a_slab_atom_Å": 0.16, "wavenumbers_cm-1": "23 71 78 85 92 116 163 192 216 234 259 276 336 462 513 612 622 664 898 1007 1059 1095 1112 1154 1191 1370 1389 1397 1400 1409 1420 1433 1440 2811 2866 2916 2923 2926 2952 2978 2999 3026", "poses_and_their_eV_above_it_on_the_structures_mesh": [["Al to 4 W; N to 1 W", 0.0], ["Al to 3 W; N to 1 W", 0.0]], "structure_Å": "Al1 0.00 0.00 2.24; C2 0.39 0.72 4.03; H3 0.98 0.00 4.63; H4 -0.55 0.92 4.58; H5 0.96 1.66 3.97; C6 -2.21 -1.70 3.05; H7 -2.84 -0.89 2.64; H8 -2.74 -2.67 2.89; H9 -2.09 -1.55 4.13; N10 -0.90 -1.72 2.38; C11 -0.08 -2.77 3.03; H12 -0.45 -3.78 2.75; H13 0.97 -2.70 2.71; H14 -0.13 -2.67 4.13; W(s) -1.76 1.01 0.02; W(s) -0.89 -1.63 0.15; W(s) 0.99 1.02 0.00; W(s) 1.88 -1.55 0.02"}, "run_times": ["a search for a fragment's poses with the learned potential PET-MAD (78 atoms): 377 s on 16 vCPUs (AMD EPYC).", "relaxations with a learned potential, and not DFT (78 atoms): 32 s on one shared H100.", "rev-vdW-DF2 relaxation of a slab, 5 runs (64 to 78 atoms): 78 to 734 s each on 16 vCPUs (AMD EPYC, Intel Xeon).", "rev-vdW-DF2 single point on a slab, with a search for lower electronic states, 3 runs (64 to 78 atoms): 122 to 1,051 s each on 16 vCPUs (AMD EPYC, Intel Xeon).", "r²SCAN+rVV10 single point on a slab, with a search for lower electronic states, 2 runs (64 to 78 atoms): 151 to 186 s each on 16 vCPUs (AMD EPYC).", "optB88-vdW single point on a slab, with a search for lower electronic states, 2 runs (64 to 78 atoms): 45 to 54 s each on 16 vCPUs (AMD EPYC).", "RPBE single point on a slab, with a search for lower electronic states, 2 runs (64 to 78 atoms): 29 to 160 s each on 16 vCPUs (AMD EPYC, Intel Xeon).", "rev-vdW-DF2 force constants of an adsorbate by finite differences in the DFT code, 3 runs (78 atoms): 921 to 1,608 s each on 16 vCPUs (AMD EPYC)."]}